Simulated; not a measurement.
{"formula": "MnRh", "space_group": "Cmmm", "property": "magnetic ground state among collinear orders", "method": {"name": "r²SCAN", "program": "dft", "known_error": "On metals of V to Ni other than oxides and halides in our tests, it told rightly whether a magnet has a net moment or is an antiferromagnet in 82 of 96, made strong magnets' net moments 14% too large on average, and gave moments to 13 of 22 that have no magnetic order. Its competing phases and elements may have used any of our builds. Put on one zero, their energies agreed within 0.13 meV per atom in nine of ten, but about one magnetic run in fifty ended in another state."}, "notes": ["The moments are spins alone, and a site's is that within a sphere whose radius is about 0.4 of its atom's shortest bond.", "A label such as Mn1 counts that element's sites, in the structure's order.", "The polarisation is averaged over about 0.1 eV.", "Moments that are too large can reverse the polarisation's sign, as they do in iron.", "In our tests r²SCAN made most magnetic metals' net moments too large, a few by over half. A weak moment can be several times too large, and even a large one may not be real.", "r²SCAN's large moments on Mn made several metals' volumes over 5% too large in our tests."], "caution": "Some of these results are doubtful; see the notes after them.", "values": {"magnetic_order": "ferrimagnetic", "kind_of_order_is_decided_in_this_method": true, "net_moment_μB_per_formula_unit": 1.22, "magnetisation_T": 0.52, "site_moments_μB": {"Mn1": -3.73, "Mn2": 3.73, "Rh1": -0.19, "Rh2": 0.05}, "spin_polarisation_at_fermi_level_percent": 32, "list_of_orders": [{"order": "the ground state's order (spins opposed in all of the Mn1–Mn2 pairs at 2.71 Å and none of the Mn2–Mn2 pairs at 2.78 Å)", "energy_meV_per_magnetic_atom": -341}, {"order": "spins opposed in all of the Mn1–Mn2 pairs at 2.71 Å and all of the Mn2–Mn2 pairs at 2.78 Å", "energy_meV_per_magnetic_atom": -276}, {"order": "spins opposed in half of the Mn1–Mn2 pairs at 2.71 Å and all of the Mn2–Mn2 pairs at 2.78 Å", "energy_meV_per_magnetic_atom": -275}, {"order": "parallel spins", "energy_meV_per_magnetic_atom": 0}]}, "structure": {"cell": {"a": 3.658, "b": 11.949, "c": 3.783}, "sites": [["Mn", "2a", 0, 0, 0], ["Mn", "4j", 0, 0.1626, 0.5], ["Rh", "2c", 0.5, 0, 0.5], ["Rh", "4i", 0, 0.3349, 0]], "relaxed_in": "r²SCAN", "starting_structure": "a calculated one from the Alexandria database"}, "ground_state": {"method": "r²SCAN", "program": "dft", "energy_above_hull_meV_per_atom": 39}, "notes_on_the_results": {"notes": ["By their coarse meshes of k-points, the list's energies can be several meV off.", "The crystal lies 39 meV per atom above another structure of this formula, a measured one (COD 1522186) in space group Pm-3m.", "Spins are opposed in all of the Mn1–Mn2 pairs at 2.71 Å and in none of the Mn2–Mn2 pairs at 2.78 Å.", "This is the lowest state found from 27 collinear starts. The list's distances and energies, per Mn, are from rougher runs with fewer k-points, on one structure close to the final one. With the two compared states relaxed and with the full k-points, this state lies 135 meV per Mn below parallel spins. The list leaves out further states, from −204 up."]}}